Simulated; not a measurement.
{"formula": "Zr2NiRuBi2", "space_group": "I-42d", "property": "spin–orbit splittings at the band edges", "method": {"name": "r²SCAN with spin–orbit coupling", "program": "dft", "known_error": "In our tests on 11 semiconductors with no atom heavier than tellurium, r²SCAN's split-off energies were typically 5% under the measured ones (in Carrier and Wei, arXiv:cond-mat/0403409), while its gaps are usually too narrow, and its spin splittings have had only one test against measurement (Sakano et al., arXiv:1205.3005)."}, "notes": ["The bands, and so the gap, were made self-consistent with spin–orbit coupling, with no atom moved.", "Coordinates of k are in the reciprocal axes of the conventional cell.", "The remaining notes are on the crystal's structure and ground state.", "Without spin–orbit coupling, the gap in r²SCAN of a compound of Pb, Bi or Po can be far wider than the real one, as it is in PbTe and Bi₂Te₃."], "values": {"r²SCAN_gap_without_the_coupling_eV": 0.54, "r²SCAN_gap_with_the_coupling_eV": 0.53, "valence_top_at": "near k = (0.01, 0.01, 0)", "conduction_bottom_at": "near k = (0, 0, 0.75)", "valence_spin_splitting_meV": 6, "valence_spin_splitting_coefficient_α_eV_Å": 0.22, "conduction_spin_splitting_meV": 0}, "structure": {"cell": {"a": 6.333, "c": 12.638}, "sites": [["Zr", "8d", 0.2538, 0.25, 0.125], ["Ni", "4a", 0, 0, 0], ["Ru", "4b", 0, 0, 0.5], ["Bi", "8d", 0.7592, 0.25, 0.125]], "relaxed_in": "r²SCAN", "starting_structure": "a calculated one from the Open Quantum Materials Database"}, "ground_state": {"method": "r²SCAN", "program": "dft", "energy_above_hull_meV_per_atom": 0, "magnetic_order": "none"}, "notes_on_the_results": {"notes": ["Without the coupling, the valence edge at Γ has three levels within 156 meV. With it, the second pair of levels there lies 114 meV lower than the first, and the third 297 meV lower. The closest fit to one threefold level has a split-off energy of 213 meV. That doesn't count as a value, since without the coupling another level lies 651 meV lower, and the coupling here may be strong enough to mingle the two.", "Without the coupling, the conduction edge isn't a threefold level that lies clear of the other bands, so it gets no split-off energy.", "Spins at the valence edge: the band's two branches lie 6.4 meV apart. The edge lies 0.015 Å⁻¹ from Γ, where time reversal makes them meet, and 1.7 meV higher than the band there. Near Γ they part by 2αk, with a linear coefficient α of 0.22 eV Å across [0 0 1] and next to nothing along it. The spins turn the opposite way to k as k goes round the point, in Dresselhaus's pattern. Their component along any one axis makes up at most 50% of their squared length, with each direction of k weighted by its splitting squared. Rashba's pattern makes up 0% of the spins' squared length, with the same weights.", "Spins at the conduction edge: the band's two branches lie within 1 meV of each other. The edge lies 0.124 Å⁻¹ from the zone-boundary point k = (0, 0, 1), where time reversal makes them meet, and 59 meV lower than the band there. That is more than the splitting, so the edge has been moved by something else, and no linear coefficient describes it."]}, "run_times": {"this_property": ["r²SCAN+SOC single point with band energies (12 atoms, 75 k-points, with a search for the band edges over many further k-points): 53 s on 16 vCPUs (AMD EPYC)."]}}